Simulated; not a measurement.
{"series": "X–H + NH₃ → X–NH₂ + H₂ (X is the site's own atom), at the dangling bond that H110 leaves in a stack of SiO₂ on Si(001) (model 3), and in stacks of the same bonding, by the channel's share of Ge", "what_changes": "the channel's share of Ge", "about": "These values are gathered from the members' own records, and the series may have further members that aren't given here. A pair of members is compared in the methods that have both. The methods disagree on it if two put it in opposite orders, each by more than any stated margin, and it's otherwise too close to tell if one is within that margin. Signs are counted likewise. A percentage is null where the mean size is within the margin. Agreement between methods doesn't show that they're right.", "quantities": [{"quantity": "the barrier from the start, in eV", "methods_and_checks": [{"for": ["25%: a dangling bond on Si, backed by three Si, with Si₀.₇₅Ge₀.₂₅"], "about": "Plane-wave PAW DFT, with waves that fade out about a cutoff of 510 eV and end at 561, the one k-point (¼, ¼, ¼) and 0.01 eV of Gaussian smearing. A learned potential proposed each route, and r²SCAN and HSE06 each relaxed its ends and its elastic band, unless a member's note says otherwise. The other hybrids are single points on HSE06's path, and the other functionals on r²SCAN's. Each member has its own lowest route, so the partner atoms can differ, as well as what the series changes. A route has a start and an end. Each is this route's own local minimum, with the reactants or the products side by side, and their lowest form can lie well under it. Against 10 measured activation energies of H₂'s reaction with dangling bonds and of the H's loss, with zero-point terms, HSE06 was 0.35 eV off on average (16% of their size). That missed our marks, but beat predicting no change between like cases. The others' mean misses were: HISS 0.36 eV (17%), r²SCAN 0.39 eV (18%). At the Si and Ge of a channel, its barriers counted from H₂ in the gas were on average 0.33 eV too low (21%), and its energies to free an H atom 0.48 eV too high (18%). Some of the measured barriers count from H₂ dissolved in the oxide, which could move that first error by 0.1 eV (6%) either way. Those are all in Si, SiGe, SiC or SiO₂, and no other material's, passivant's or step's energy was checked. On SiO₂ on strained Si₀.₇₅Ge₀.₂₅(001): The disorder of so small a cell leaves a built-in field of about 0.5 V/nm in the film, in HSE06, which shifts its levels with depth. The alloy's order has two planes of pure Si and two of half Ge in turn, which a trend with depth will follow. The three planes beside interface 2 have no Ge."}, {"for": ["50%: a dangling bond on Si, backed by two Si and one Ge, with Si₀.₅Ge₀.₅"], "about": "Plane-wave PAW DFT, with waves that fade out about a cutoff of 510 eV and end at 561, the one k-point (¼, ¼, ¼) and 0.01 eV of Gaussian smearing. A learned potential proposed each route, and r²SCAN and HSE06 each relaxed its ends and its elastic band, unless a member's note says otherwise. The other hybrids are single points on HSE06's path, and the other functionals on r²SCAN's. Each member has its own lowest route, so the partner atoms can differ, as well as what the series changes. A route has a start and an end. Each is this route's own local minimum, with the reactants or the products side by side, and their lowest form can lie well under it. Against 10 measured activation energies of H₂'s reaction with dangling bonds and of the H's loss, with zero-point terms, HSE06 was 0.35 eV off on average (16% of their size). That missed our marks, but beat predicting no change between like cases. The others' mean misses were: HISS 0.36 eV (17%), r²SCAN 0.39 eV (18%). At the Si and Ge of a channel, its barriers counted from H₂ in the gas were on average 0.33 eV too low (21%), and its energies to free an H atom 0.48 eV too high (18%). Some of the measured barriers count from H₂ dissolved in the oxide, which could move that first error by 0.1 eV (6%) either way. Those are all in Si, SiGe, SiC or SiO₂, and no other material's, passivant's or step's energy was checked. On SiO₂ on strained Si₀.₅Ge₀.₅(001): The disorder of so small a cell leaves a built-in field of about 0.5 V/nm in the film, in HSE06, which shifts its levels with depth."}], "members": [{"member": "25%: a dangling bond on Si, backed by three Si, with Si₀.₇₅Ge₀.₂₅", "HSE06": 1.0, "HISS": 1.16, "r²SCAN": 1.03, "r²SCAN+rVV10": 1.03, "RPBE": 0.93}, {"member": "50%: a dangling bond on Si, backed by two Si and one Ge, with Si₀.₅Ge₀.₅", "note": "In HSE06 and r²SCAN an atom over 5 Å away moves by over 0.4 Å between the ends, so the energies may include a change in the stack itself.", "HSE06": 0.89, "HISS": 1.03, "r²SCAN": 1.04, "r²SCAN+rVV10": 1.03, "RPBE": 0.98}], "agreement": {"margin": 0.05, "all methods": {"on_each_member's_sign": {"agree": 2, "disagree": 0}, "on_each_pair's_order": {"agree": 0, "disagree": 0, "too_close_to_tell": 1}}, "HISS against HSE06": {"on_each_member's_sign": {"agree": 2, "disagree": 0}, "on_each_pair's_order": {"agree": 1, "disagree": 0}, "mean_difference": 0.15, "mean_absolute_difference_as_percent_of_the_mean_size": 15.9, "mean_absolute_difference_in_changes_between_members_as_percent_of_their_mean_size": 18.2}, "r²SCAN against HSE06": {"on_each_member's_sign": {"agree": 2, "disagree": 0}, "on_each_pair's_order": {"agree": 0, "disagree": 0, "too_close_to_tell": 1}, "mean_difference": 0.09, "mean_absolute_difference_as_percent_of_the_mean_size": 9.5, "mean_absolute_difference_in_changes_between_members_as_percent_of_their_mean_size": 109.1}, "r²SCAN+rVV10 against HSE06": {"on_each_member's_sign": {"agree": 2, "disagree": 0}, "on_each_pair's_order": {"agree": 0, "disagree": 0, "too_close_to_tell": 1}, "mean_difference": 0.085, "mean_absolute_difference_as_percent_of_the_mean_size": 9.0, "mean_absolute_difference_in_changes_between_members_as_percent_of_their_mean_size": 100.0}, "RPBE against HSE06": {"on_each_member's_sign": {"agree": 2, "disagree": 0}, "on_each_pair's_order": {"agree": 0, "disagree": 0, "too_close_to_tell": 1}, "mean_difference": 0.01, "mean_absolute_difference_as_percent_of_the_mean_size": 8.5, "mean_absolute_difference_in_changes_between_members_as_percent_of_their_mean_size": 145.5}}}, {"quantity": "the reverse barrier, in eV", "methods_and_checks": [{"for": ["25%: a dangling bond on Si, backed by three Si, with Si₀.₇₅Ge₀.₂₅"], "about": "Plane-wave PAW DFT, with waves that fade out about a cutoff of 510 eV and end at 561, the one k-point (¼, ¼, ¼) and 0.01 eV of Gaussian smearing. A learned potential proposed each route, and r²SCAN and HSE06 each relaxed its ends and its elastic band, unless a member's note says otherwise. The other hybrids are single points on HSE06's path, and the other functionals on r²SCAN's. Each member has its own lowest route, so the partner atoms can differ, as well as what the series changes. A route has a start and an end. Each is this route's own local minimum, with the reactants or the products side by side, and their lowest form can lie well under it. Against 10 measured activation energies of H₂'s reaction with dangling bonds and of the H's loss, with zero-point terms, HSE06 was 0.35 eV off on average (16% of their size). That missed our marks, but beat predicting no change between like cases. The others' mean misses were: HISS 0.36 eV (17%), r²SCAN 0.39 eV (18%). At the Si and Ge of a channel, its barriers counted from H₂ in the gas were on average 0.33 eV too low (21%), and its energies to free an H atom 0.48 eV too high (18%). Some of the measured barriers count from H₂ dissolved in the oxide, which could move that first error by 0.1 eV (6%) either way. Those are all in Si, SiGe, SiC or SiO₂, and no other material's, passivant's or step's energy was checked. On SiO₂ on strained Si₀.₇₅Ge₀.₂₅(001): The disorder of so small a cell leaves a built-in field of about 0.5 V/nm in the film, in HSE06, which shifts its levels with depth. The alloy's order has two planes of pure Si and two of half Ge in turn, which a trend with depth will follow. The three planes beside interface 2 have no Ge."}, {"for": ["50%: a dangling bond on Si, backed by two Si and one Ge, with Si₀.₅Ge₀.₅"], "about": "Plane-wave PAW DFT, with waves that fade out about a cutoff of 510 eV and end at 561, the one k-point (¼, ¼, ¼) and 0.01 eV of Gaussian smearing. A learned potential proposed each route, and r²SCAN and HSE06 each relaxed its ends and its elastic band, unless a member's note says otherwise. The other hybrids are single points on HSE06's path, and the other functionals on r²SCAN's. Each member has its own lowest route, so the partner atoms can differ, as well as what the series changes. A route has a start and an end. Each is this route's own local minimum, with the reactants or the products side by side, and their lowest form can lie well under it. Against 10 measured activation energies of H₂'s reaction with dangling bonds and of the H's loss, with zero-point terms, HSE06 was 0.35 eV off on average (16% of their size). That missed our marks, but beat predicting no change between like cases. The others' mean misses were: HISS 0.36 eV (17%), r²SCAN 0.39 eV (18%). At the Si and Ge of a channel, its barriers counted from H₂ in the gas were on average 0.33 eV too low (21%), and its energies to free an H atom 0.48 eV too high (18%). Some of the measured barriers count from H₂ dissolved in the oxide, which could move that first error by 0.1 eV (6%) either way. Those are all in Si, SiGe, SiC or SiO₂, and no other material's, passivant's or step's energy was checked. On SiO₂ on strained Si₀.₅Ge₀.₅(001): The disorder of so small a cell leaves a built-in field of about 0.5 V/nm in the film, in HSE06, which shifts its levels with depth."}], "members": [{"member": "25%: a dangling bond on Si, backed by three Si, with Si₀.₇₅Ge₀.₂₅", "HSE06": 0.91, "HISS": 1.05, "r²SCAN": 0.95, "r²SCAN+rVV10": 0.96, "RPBE": 0.89}, {"member": "50%: a dangling bond on Si, backed by two Si and one Ge, with Si₀.₅Ge₀.₅", "note": "In HSE06 and r²SCAN an atom over 5 Å away moves by over 0.4 Å between the ends, so the energies may include a change in the stack itself.", "HSE06": 0.9, "HISS": 1.05, "r²SCAN": 1.08, "r²SCAN+rVV10": 1.07, "RPBE": 1.01}], "agreement": {"margin": 0.05, "all methods": {"on_each_member's_sign": {"agree": 2, "disagree": 0}, "on_each_pair's_order": {"agree": 0, "disagree": 0, "too_close_to_tell": 1}}, "HISS against HSE06": {"on_each_member's_sign": {"agree": 2, "disagree": 0}, "on_each_pair's_order": {"agree": 0, "disagree": 0, "too_close_to_tell": 1}, "mean_difference": 0.145, "mean_absolute_difference_as_percent_of_the_mean_size": 16.0, "mean_absolute_difference_in_changes_between_members_as_percent_of_their_mean_size": null}, "r²SCAN against HSE06": {"on_each_member's_sign": {"agree": 2, "disagree": 0}, "on_each_pair's_order": {"agree": 0, "disagree": 0, "too_close_to_tell": 1}, "mean_difference": 0.11, "mean_absolute_difference_as_percent_of_the_mean_size": 12.2, "mean_absolute_difference_in_changes_between_members_as_percent_of_their_mean_size": null}, "r²SCAN+rVV10 against HSE06": {"on_each_member's_sign": {"agree": 2, "disagree": 0}, "on_each_pair's_order": {"agree": 0, "disagree": 0, "too_close_to_tell": 1}, "mean_difference": 0.11, "mean_absolute_difference_as_percent_of_the_mean_size": 12.2, "mean_absolute_difference_in_changes_between_members_as_percent_of_their_mean_size": null}, "RPBE against HSE06": {"on_each_member's_sign": {"agree": 2, "disagree": 0}, "on_each_pair's_order": {"agree": 0, "disagree": 0, "too_close_to_tell": 1}, "mean_difference": 0.045, "mean_absolute_difference_as_percent_of_the_mean_size": 7.2, "mean_absolute_difference_in_changes_between_members_as_percent_of_their_mean_size": null}}}, {"quantity": "the reaction energy, in eV", "methods_and_checks": [{"for": ["25%: a dangling bond on Si, backed by three Si, with Si₀.₇₅Ge₀.₂₅"], "about": "Plane-wave PAW DFT, with waves that fade out about a cutoff of 510 eV and end at 561, the one k-point (¼, ¼, ¼) and 0.01 eV of Gaussian smearing. A learned potential proposed each route, and r²SCAN and HSE06 each relaxed its ends and its elastic band, unless a member's note says otherwise. The other hybrids are single points on HSE06's path, and the other functionals on r²SCAN's. Each member has its own lowest route, so the partner atoms can differ, as well as what the series changes. A route has a start and an end. Each is this route's own local minimum, with the reactants or the products side by side, and their lowest form can lie well under it. Against 10 measured activation energies of H₂'s reaction with dangling bonds and of the H's loss, with zero-point terms, HSE06 was 0.35 eV off on average (16% of their size). That missed our marks, but beat predicting no change between like cases. The others' mean misses were: HISS 0.36 eV (17%), r²SCAN 0.39 eV (18%). At the Si and Ge of a channel, its barriers counted from H₂ in the gas were on average 0.33 eV too low (21%), and its energies to free an H atom 0.48 eV too high (18%). Some of the measured barriers count from H₂ dissolved in the oxide, which could move that first error by 0.1 eV (6%) either way. Those are all in Si, SiGe, SiC or SiO₂, and no other material's, passivant's or step's energy was checked. On SiO₂ on strained Si₀.₇₅Ge₀.₂₅(001): The disorder of so small a cell leaves a built-in field of about 0.5 V/nm in the film, in HSE06, which shifts its levels with depth. The alloy's order has two planes of pure Si and two of half Ge in turn, which a trend with depth will follow. The three planes beside interface 2 have no Ge."}, {"for": ["50%: a dangling bond on Si, backed by two Si and one Ge, with Si₀.₅Ge₀.₅"], "about": "Plane-wave PAW DFT, with waves that fade out about a cutoff of 510 eV and end at 561, the one k-point (¼, ¼, ¼) and 0.01 eV of Gaussian smearing. A learned potential proposed each route, and r²SCAN and HSE06 each relaxed its ends and its elastic band, unless a member's note says otherwise. The other hybrids are single points on HSE06's path, and the other functionals on r²SCAN's. Each member has its own lowest route, so the partner atoms can differ, as well as what the series changes. A route has a start and an end. Each is this route's own local minimum, with the reactants or the products side by side, and their lowest form can lie well under it. Against 10 measured activation energies of H₂'s reaction with dangling bonds and of the H's loss, with zero-point terms, HSE06 was 0.35 eV off on average (16% of their size). That missed our marks, but beat predicting no change between like cases. The others' mean misses were: HISS 0.36 eV (17%), r²SCAN 0.39 eV (18%). At the Si and Ge of a channel, its barriers counted from H₂ in the gas were on average 0.33 eV too low (21%), and its energies to free an H atom 0.48 eV too high (18%). Some of the measured barriers count from H₂ dissolved in the oxide, which could move that first error by 0.1 eV (6%) either way. Those are all in Si, SiGe, SiC or SiO₂, and no other material's, passivant's or step's energy was checked. On SiO₂ on strained Si₀.₅Ge₀.₅(001): The disorder of so small a cell leaves a built-in field of about 0.5 V/nm in the film, in HSE06, which shifts its levels with depth."}], "members": [{"member": "25%: a dangling bond on Si, backed by three Si, with Si₀.₇₅Ge₀.₂₅", "HSE06": 0.09, "HISS": 0.1, "r²SCAN": 0.08, "r²SCAN+rVV10": 0.07, "RPBE": 0.05}, {"member": "50%: a dangling bond on Si, backed by two Si and one Ge, with Si₀.₅Ge₀.₅", "note": "In HSE06 and r²SCAN an atom over 5 Å away moves by over 0.4 Å between the ends, so the energies may include a change in the stack itself.", "HSE06": -0.01, "HISS": -0.02, "r²SCAN": -0.04, "r²SCAN+rVV10": -0.05, "RPBE": -0.02}], "agreement": {"margin": 0.05, "all methods": {"on_each_member's_sign": {"agree": 0, "disagree": 0, "too_close_to_tell": 2}, "on_each_pair's_order": {"agree": 1, "disagree": 0}}, "HISS against HSE06": {"on_each_member's_sign": {"agree": 1, "disagree": 0, "too_close_to_tell": 1}, "on_each_pair's_order": {"agree": 1, "disagree": 0}, "mean_difference": 0.0, "mean_absolute_difference_as_percent_of_the_mean_size": null, "mean_absolute_difference_in_changes_between_members_as_percent_of_their_mean_size": 20.0}, "r²SCAN against HSE06": {"on_each_member's_sign": {"agree": 1, "disagree": 0, "too_close_to_tell": 1}, "on_each_pair's_order": {"agree": 1, "disagree": 0}, "mean_difference": -0.02, "mean_absolute_difference_as_percent_of_the_mean_size": null, "mean_absolute_difference_in_changes_between_members_as_percent_of_their_mean_size": 20.0}, "r²SCAN+rVV10 against HSE06": {"on_each_member's_sign": {"agree": 1, "disagree": 0, "too_close_to_tell": 1}, "on_each_pair's_order": {"agree": 1, "disagree": 0}, "mean_difference": -0.03, "mean_absolute_difference_as_percent_of_the_mean_size": null, "mean_absolute_difference_in_changes_between_members_as_percent_of_their_mean_size": 20.0}, "RPBE against HSE06": {"on_each_member's_sign": {"agree": 0, "disagree": 0, "too_close_to_tell": 2}, "on_each_pair's_order": {"agree": 1, "disagree": 0}, "mean_difference": -0.025, "mean_absolute_difference_as_percent_of_the_mean_size": null, "mean_absolute_difference_in_changes_between_members_as_percent_of_their_mean_size": 30.0}}}, {"quantity": "the top's height over the separated reactants, with the site neutral, any molecule in the gas and any carrier at the band edge of the material that each member names, in eV", "methods_and_checks": [{"for": ["25%: a dangling bond on Si, backed by three Si, with Si₀.₇₅Ge₀.₂₅"], "about": "Plane-wave PAW DFT, with waves that fade out about a cutoff of 510 eV and end at 561, the one k-point (¼, ¼, ¼) and 0.01 eV of Gaussian smearing. A learned potential proposed each route, and r²SCAN and HSE06 each relaxed its ends and its elastic band, unless a member's note says otherwise. The other hybrids are single points on HSE06's path, and the other functionals on r²SCAN's. Each member has its own lowest route, so the partner atoms can differ, as well as what the series changes. A route has a start and an end. Each is this route's own local minimum, with the reactants or the products side by side, and their lowest form can lie well under it. Against 10 measured activation energies of H₂'s reaction with dangling bonds and of the H's loss, with zero-point terms, HSE06 was 0.35 eV off on average (16% of their size). That missed our marks, but beat predicting no change between like cases. The others' mean misses were: HISS 0.36 eV (17%), r²SCAN 0.39 eV (18%). At the Si and Ge of a channel, its barriers counted from H₂ in the gas were on average 0.33 eV too low (21%), and its energies to free an H atom 0.48 eV too high (18%). Some of the measured barriers count from H₂ dissolved in the oxide, which could move that first error by 0.1 eV (6%) either way. Those are all in Si, SiGe, SiC or SiO₂, and no other material's, passivant's or step's energy was checked. On SiO₂ on strained Si₀.₇₅Ge₀.₂₅(001): The disorder of so small a cell leaves a built-in field of about 0.5 V/nm in the film, in HSE06, which shifts its levels with depth. The alloy's order has two planes of pure Si and two of half Ge in turn, which a trend with depth will follow. The three planes beside interface 2 have no Ge."}, {"for": ["50%: a dangling bond on Si, backed by two Si and one Ge, with Si₀.₅Ge₀.₅"], "about": "Plane-wave PAW DFT, with waves that fade out about a cutoff of 510 eV and end at 561, the one k-point (¼, ¼, ¼) and 0.01 eV of Gaussian smearing. A learned potential proposed each route, and r²SCAN and HSE06 each relaxed its ends and its elastic band, unless a member's note says otherwise. The other hybrids are single points on HSE06's path, and the other functionals on r²SCAN's. Each member has its own lowest route, so the partner atoms can differ, as well as what the series changes. A route has a start and an end. Each is this route's own local minimum, with the reactants or the products side by side, and their lowest form can lie well under it. Against 10 measured activation energies of H₂'s reaction with dangling bonds and of the H's loss, with zero-point terms, HSE06 was 0.35 eV off on average (16% of their size). That missed our marks, but beat predicting no change between like cases. The others' mean misses were: HISS 0.36 eV (17%), r²SCAN 0.39 eV (18%). At the Si and Ge of a channel, its barriers counted from H₂ in the gas were on average 0.33 eV too low (21%), and its energies to free an H atom 0.48 eV too high (18%). Some of the measured barriers count from H₂ dissolved in the oxide, which could move that first error by 0.1 eV (6%) either way. Those are all in Si, SiGe, SiC or SiO₂, and no other material's, passivant's or step's energy was checked. On SiO₂ on strained Si₀.₅Ge₀.₅(001): The disorder of so small a cell leaves a built-in field of about 0.5 V/nm in the film, in HSE06, which shifts its levels with depth."}], "members": [{"member": "25%: a dangling bond on Si, backed by three Si, with Si₀.₇₅Ge₀.₂₅", "HSE06": 1.83, "HISS": 1.9, "r²SCAN": 1.59, "r²SCAN+rVV10": 1.34, "RPBE": 2.29}, {"member": "50%: a dangling bond on Si, backed by two Si and one Ge, with Si₀.₅Ge₀.₅", "note": "In HSE06 and r²SCAN an atom over 5 Å away moves by over 0.4 Å between the ends, so the energies may include a change in the stack itself.", "HSE06": 1.85, "HISS": 1.92, "r²SCAN": 1.75, "r²SCAN+rVV10": 1.48, "RPBE": 2.45}], "agreement": {"margin": 0.05, "all methods": {"on_each_member's_sign": {"agree": 2, "disagree": 0}, "on_each_pair's_order": {"agree": 0, "disagree": 0, "too_close_to_tell": 1}}, "HISS against HSE06": {"on_each_member's_sign": {"agree": 2, "disagree": 0}, "on_each_pair's_order": {"agree": 0, "disagree": 0, "too_close_to_tell": 1}, "mean_difference": 0.07, "mean_absolute_difference_as_percent_of_the_mean_size": 3.8, "mean_absolute_difference_in_changes_between_members_as_percent_of_their_mean_size": null}, "r²SCAN against HSE06": {"on_each_member's_sign": {"agree": 2, "disagree": 0}, "on_each_pair's_order": {"agree": 0, "disagree": 0, "too_close_to_tell": 1}, "mean_difference": -0.17, "mean_absolute_difference_as_percent_of_the_mean_size": 9.2, "mean_absolute_difference_in_changes_between_members_as_percent_of_their_mean_size": null}, "r²SCAN+rVV10 against HSE06": {"on_each_member's_sign": {"agree": 2, "disagree": 0}, "on_each_pair's_order": {"agree": 0, "disagree": 0, "too_close_to_tell": 1}, "mean_difference": -0.43, "mean_absolute_difference_as_percent_of_the_mean_size": 23.4, "mean_absolute_difference_in_changes_between_members_as_percent_of_their_mean_size": null}, "RPBE against HSE06": {"on_each_member's_sign": {"agree": 2, "disagree": 0}, "on_each_pair's_order": {"agree": 0, "disagree": 0, "too_close_to_tell": 1}, "mean_difference": 0.53, "mean_absolute_difference_as_percent_of_the_mean_size": 28.8, "mean_absolute_difference_in_changes_between_members_as_percent_of_their_mean_size": null}}}]}